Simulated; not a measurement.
{"material": "amorphous Hf₂Si₂O₅N₂", "nominal_atomic_percent": {"Hf": 18.18, "N": 18.18, "O": 45.45, "Si": 18.18}, "how_its_cells_were_made": "The learned potential PET-MAD-S 1.6 cooled 6 melts of about 99 atoms (starting temperature 4000 to 4500 K) at 88 to 98 K/ps, with its pressure corrected to DFT's, to 45% of their starting temperature, and then to 300 K in a few ps. VASP, in r²SCAN+rVV10 without spin, then relaxed each glass's atoms and volume at 0 K. Springs kept the hot anions from pairing. So fast a quench leaves more disorder than a real glass has, and the composition may really crystallise or unmix.", "cell": "Number 1 of 6. One cell's values scatter about the glass's.", "atoms_in_the_cell": {"Hf": 18, "N": 18, "O": 45, "Si": 18}, "structure": {"method": "A learned potential's quench, last relaxed in r²SCAN+rVV10 by our DFT code.", "cubic_cell_side_angstrom": 10.755, "positions_angstrom": {"Hf": [[2.24, 9.57, 7.33], [7.62, 7.63, 5.92], [0.6, 1.97, 6.23], [5.07, 4.72, 0.9], [4.43, 7.62, 9.24], [0.08, 6.92, 5.53], [4.53, 0.65, 9.24], [5.61, 10.17, 6.33], [6.56, 5.54, 8.18], [9.06, 5.0, 0.12], [7.96, 8.06, 10.06], [2.79, 8.77, 4.25], [0.04, 8.01, 1.5], [4.69, 0.91, 1.81], [10.42, 10.14, 5.06], [7.69, 9.45, 2.56], [0.7, 7.21, 9.23], [4.75, 5.77, 5.67]], "N": [[1.32, 9.28, 0.33], [0.3, 6.19, 7.44], [6.75, 5.67, 5.83], [1.29, 8.65, 5.57], [8.79, 5.57, 2.13], [9.22, 9.45, 1.17], [9.86, 7.06, 10.59], [9.24, 5.47, 5.12], [1.71, 6.43, 0.29], [1.4, 0.9, 4.46], [7.79, 3.06, 4.62], [8.29, 10.09, 9.55], [2.88, 10.36, 2.5], [2.72, 2.28, 6.23], [8.51, 3.18, 9.76], [3.58, 10.31, 5.56], [10.45, 3.29, 7.54], [3.9, 10.72, 0.23]], "O": [[7.23, 7.74, 1.23], [8.6, 1.37, 7.75], [5.92, 1.62, 10.65], [2.14, 0.14, 8.95], [10.45, 3.72, 3.45], [0.52, 4.03, 1.09], [7.78, 7.14, 7.9], [0.59, 0.13, 6.83], [3.06, 4.03, 0.04], [0.31, 9.77, 3.1], [6.97, 3.76, 0.87], [3.98, 1.69, 3.87], [4.25, 9.71, 8.0], [3.88, 2.37, 8.65], [2.22, 3.48, 3.07], [7.89, 4.0, 7.29], [2.22, 4.34, 7.71], [4.72, 4.27, 7.12], [7.7, 9.67, 6.91], [5.92, 8.48, 5.42], [9.49, 8.38, 5.5], [6.05, 8.52, 9.65], [3.75, 8.12, 0.69], [7.6, 5.85, 9.96], [4.3, 4.31, 4.44], [2.53, 7.87, 8.48], [9.59, 1.3, 5.43], [3.68, 5.72, 2.0], [5.04, 6.81, 7.53], [10.53, 0.59, 10.24], [8.49, 10.74, 3.89], [0.11, 6.49, 3.44], [6.07, 5.73, 2.37], [0.5, 4.78, 9.6], [3.57, 7.14, 4.84], [2.04, 7.82, 2.51], [6.22, 0.53, 8.09], [0.31, 9.13, 8.65], [5.07, 5.76, 9.87], [4.61, 3.02, 2.01], [6.04, 10.43, 2.36], [6.59, 0.8, 5.32], [7.71, 7.65, 3.61], [0.74, 1.56, 1.99], [8.3, 1.25, 0.85]], "Si": [[1.66, 4.73, 0.09], [3.78, 3.28, 3.4], [7.79, 0.01, 8.12], [2.85, 6.91, 1.43], [0.79, 3.13, 2.42], [3.01, 1.07, 5.08], [9.11, 0.02, 0.1], [0.87, 10.26, 9.74], [7.4, 6.56, 2.37], [7.91, 4.4, 5.56], [1.34, 0.3, 2.87], [9.75, 5.24, 3.5], [8.88, 2.92, 8.14], [7.38, 2.41, 0.09], [3.45, 3.29, 7.42], [2.9, 9.59, 0.93], [8.01, 1.43, 4.8], [0.64, 4.62, 7.94]]}}, "density": {"method": "The volume that VASP's r²SCAN+rVV10 gave after the learned potential's quench.", "known_error": "It was 4% from the measured density (root mean square) in 45 oxide glasses and dense films.", "g_per_cm3": 6.26}, "thermal_conductivity": {"method": "Calculated by the harmonic theory of Allen and Feldman, in r²SCAN+rVV10 without spin, by our plane-wave PAW DFT code. That relaxed the cell's atoms again at its volume, to 0.003 eV/Å, and found its force constants by perturbation theory, at 500 eV and Γ. They were interpolated to 4×4×4 wavevectors, with the long-ranged forces of the Born charges. A mode's diffusivity sums its couplings to the others by the heat flux, and we gave that sum's delta function a Gaussian's standard deviation of 1.4 meV, which is four spacings of the lower half of the modes. The modes have Bose–Einstein statistics, and the structure is frozen at every temperature. Anharmonicity, the long free paths of sound waves, any electrons' heat and a film's interfaces are left out.", "known_error": "It usually reads low, and it failed its check on films. For about 55 bulk oxide glasses at room temperature, it gave a median 0.8 of the measured value, and 0.65 to 1.1 for eight in ten. About a quarter of those were measured as diffusivities, which we multiplied by our own heat capacities. For 19 oxide and nitride films the median was 0.8 too, but that range was 0.5 to 1.6, and it predicted the changes between one laboratory's films no better than assuming none. In–Zn and In–Ga–Zn oxides read 0.45 to 0.75, and no oxide of Hf or Zr could be checked. Other temperatures are nearly unchecked, and the cold values can be much lower still, as Si₃N₄'s was at 100 K.", "at_300_k_w_per_m_k": 0.711, "along_x_y_and_z_at_300_k_w_per_m_k": [0.736, 0.713, 0.683], "by_temperature_w_per_m_k": {"100 K": 0.346, "150 K": 0.478, "200 K": 0.577, "250 K": 0.653, "300 K": 0.711, "400 K": 0.789, "500 K": 0.837, "600 K": 0.868}}, "dielectric_response": {"method": "Perturbation theory in r²SCAN+rVV10 by our DFT code, on a shifted 2×2×2 mesh, with the ions' part from the harmonic modes at Γ. One soft mode can dominate that part in a cell.", "known_error": "These weren't themselves checked against measurements. In 356 oxide cells both constants were a median 2% above those of a method in VASP, whose static constant erred by about 25% against measured oxides. That one was 1.6 to 1.8 times too high for five of nine films with much La or Zr, and only 0.4 to 0.6 of the four highest measured constants, those of Nb₂O₅, SrTa₂O₆, LaLuO₃ and a bismuth borate.", "electronic_dielectric_constant": 3.93, "static_dielectric_constant": 13.1, "mean_born_charges_e": {"Hf": 4.63, "N": -2.63, "O": -2.16, "Si": 3.41}}, "run_times": ["r²SCAN+rVV10 relaxation, perturbation theory with a field and Allen–Feldman sums in our DFT code (99 atoms): 580 s on 16 vCPUs (AMD EPYC)."]}